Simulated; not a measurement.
{"formula": "K6CoS4", "space_group": "P6_3mc", "property": "orbital make-up of the electronic states", "method": {"name": "r²SCAN+rVV10, with Löwdin's projections of the states", "program": "our DFT code", "known_error": "In our tests on 61 crystals, our DFT code and VASP agreed within 0.05 eV on a centre and 1 point on a share nine times in ten, but another choice of orbitals often changes a share by 10 to 60% of itself, and typically moves a centre by 0.1 eV, or by 0.3 for an early metal's d and 0.7 for a metal's p."}, "notes": ["Our DFT code projects the states on free atoms' orbitals, made orthogonal by Löwdin's method, and our own script averages over energy, so counts and shares are approximate.", "A shell's centre is the mean energy of the middle 80% of its filled states, over all its element's atoms, and its marks are the means around their 10% and 90% points. Its count includes its share of the bonds, so a formally empty shell has one too.", "Energies are from the valence-band top, and states are counted down to −12 eV, or −17 for K 3p and S 3p. A shell may have gaps between its marks, so its centre is a mean and needn't be a level. Weight in a distant band can pull a mark far out, and the centre too.", "The shares of the highest filled and the lowest empty state are means over any states that are degenerate with them. Those within 0.3 eV can differ, since a flatter band nearby can outweigh that state.", "The remaining notes are on the crystal's structure and ground state.", "Without a U, the gap in r²SCAN+rVV10 of a compound with moments on an open d shell can be several times too narrow.", "r²SCAN+rVV10 can choose the wrong magnetic order, or give one to a crystal that really has none."], "caution": "Some of these results are doubtful; see the notes after them.", "structure": {"cell": {"a": 9.71, "c": 7.552}, "sites": [["K", "6c", 0.1467, 0.8533, 0], ["K", "6c", 0.472, 0.528, 0.3195], ["Co", "2b", "1/3", "2/3", 0.7046], ["S", "2b", "1/3", "2/3", 0.0177], ["S", "6c", 0.1992, 0.8008, 0.6071]], "relaxed_in": "r²SCAN+rVV10", "starting_structure": "a calculated one from the Materials Project"}, "values": {"filled_shells": {"K 3p": {"electrons_per_atom": 6.0, "centre_eV": -14.05, "lower_mark_eV": -14.4, "upper_mark_eV": -13.8}, "Co 3d": {"electrons_per_atom": 7.5, "centre_eV": -2.14, "lower_mark_eV": -3.7, "upper_mark_eV": -0.1}, "S 3p": {"electrons_per_atom": 5.3, "centre_eV": -1.75, "lower_mark_eV": -3.1, "upper_mark_eV": -0.7}}, "shares_within_0.3_eV_of_the_valence_band_top_percent": {"Co 3d": 68, "S 3p": 27, "the rest": 4}, "shares_within_0.3_eV_of_the_conduction_band_bottom_percent": {"Co 3d": 49, "S 3p": 7, "the rest": 43}, "shares_of_the_highest_filled_state_percent": {"Co 3d": 68, "S 3p": 29, "the rest": 3}, "shares_of_the_lowest_empty_state_percent": {"S 3p": 2, "the rest": 98}}, "ground_state": {"method": "r²SCAN+rVV10", "program": "our DFT code", "energy_above_hull_meV_per_atom": 0, "magnetic_order": "antiferromagnetic"}, "notes_on_the_results": {"notes": ["The highest energy at which K 3p holds most of the states is −13.70 eV, and the next band begins 1.75 eV above that.", "The rest of the states lies in shells that aren't named, such as most elements' outer s, or in no orbital, as between the atoms. At the conduction-band bottom it is so large that the named shells are a poor description. Most metals' empty p shells aren't projected on, so their neighbours' counts and shares take in part of that weight."]}, "run_times": {"this_property": ["Our DFT code, r²SCAN+rVV10 single point with density of states (22 atoms, 36 k-points, 392-point k-mesh for the density of states, spin-polarised): 2.6 min on 16 vCPUs (AMD EPYC)."]}}